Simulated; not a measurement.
{"case": "Te in place of Si at the interface of NiSi(101) on Si(111)", "method": "The results below are calculated by density functional theory, and not measured. Each follows the name of its functional. The learned potential PET-MAD relaxed 249 starting structures. From its lowest, undistorted sites and displacements of the best, r²SCAN in our DFT code (PAW, 500 eV, Gaussian smearing of 0.1 eV) relaxed 24 to 0.02 eV/Å on a shifted 3×3 k-mesh, and gave the listed sites' values on 6×6. The slab has a dipole correction. Its two ends are held, at the distance that PET-MAD's relaxation or else the clean cell gave, unless r²SCAN's stress across it was over 0.3 GPa and so reset that. HSE06, also in our DFT code, ran on the whole cell at r²SCAN's structures. Its value is its difference from r²SCAN on 4×4, added to r²SCAN's. Taking that on 3×3 instead moves the energies and shifts that are given by up to 0.02 eV. For 5 of HSE06's sites our DFT code warned that a state with a gap or unpaired electrons might lie lower, which wasn't pursued. Band edges are the bulk crystal's in the same functional, placed in the cell by the potential at its atoms. For the lower density, only each region's lowest site, and any undistorted rival of a distorted one, were relaxed again by r²SCAN in a wider cell, with spin where they had it and values on 3×3. The meshes leave a change of under about 0.03 eV between the densities unresolved. A site has spin only where a moment is given. Nothing has spin–orbit coupling.", "check_against_measurements": "This method failed its check against measurements: r²SCAN missed 14 segregation and partition energies at silicides and germanides by 0.46 eV (root mean square), against 0.28 eV for guessing zero, though nearly all of those rest on one study each and about half weren't at equilibrium. Its shifts at the lowest site missed 22 measured changes in the effective barrier, mostly at unknown densities of dopant, by 0.26 eV, against 0.29 eV for guessing no change, and had the right sign for only 11 of the 15 that were 0.1 eV or more. No measurement tested the segregation energy from the semiconductor's interior, which site is lowest, the barriers themselves, or any value in HSE06 or at the lower density.", "numerical_checks": "In 24 cases at contacts, r²SCAN single points in VASP came within 0.08 eV of our DFT code's for one segregation energy each and any shift, and a finer k-mesh moved those by up to 0.04 eV. A longer search found no lower site for that energy but for a form of Se in Si that only a dense sheet can take. A slab thinner by a fifth moved four dopants' energies at one contact by up to 0.07 eV from the semiconductor's interior and 0.13 eV from the metal's.", "limits": "This is one ordered interface at 0 K, with one dopant atom in each cell. It has no steps, dislocations, vacancies, clusters or second phases, which can dominate a real sample, and nothing tests whether so much of the dopant would dissolve.", "interface": "Calculated figures here are r²SCAN's, unless another method is named. NiSi (MnP type, space group Pnma, with a = 5.11, b = 3.35 and c = 5.57 Å before straining) is laid with its (101) face on Si(111), and its [1 0 −1] direction along the semiconductor's [1 0 −1]. The semiconductor has r²SCAN's own lattice, and the contact is strained to fit it, by +1.9% along that direction and −0.4% across it. That leaves it under a mean tension of 2.4 GPa, which a relaxed film lacks. That stress lowers a dopant's energy inside the contact by about 0.08 eV for each 5 Å³ that it adds, and does the opposite for one that shrinks the crystal. This orientation was picked because it fits a small cell, and needn't be the one in which a real film grows. The Si ends in a plane of 4 Si. The next plane has 4 Si, and the one over it 4 Ni and 2 Si. At the interface, 3 Si lie off the contact's own sites, and are counted with it. The bonds from the semiconductor to the contact, up to 1.2 times the sum of the covalent radii, are 4 Si–Si of 2.31 to 2.40 Å. The slab has 29 Å of the semiconductor under 15 Å of the contact. The contact's far face is held on the strained crystal's sites, and is bare. Hydrogen closes every bond of the semiconductor's far face. The learned potential PET-MAD searched over where each crystal ends and how the two lie, with single atoms of Ni and Si added or removed, and r²SCAN relaxed 10 of its lowest structures. The lowest of those was taken. Short anneals with that potential then found no lower arrangement of the same atoms. The search may have missed a lower structure, and kept only abrupt ones, so any mixing or further reaction of the two crystals is left out. The structure wasn't compared with a measured one.", "definitions": "The segregation energy is that of the cell with Te on the lowest site found at the interface, less that with it on the lowest found in one side's interior, both in place of Si. It is negative where the dopant prefers the interface, which reaches from about 4.6 Å under the boundary to 3.5 Å over it. The boundary is the height at which Si, below, meets NiSi. The energies in sites count from that lowest site at the interface. Every cell is neutral and has one dopant, so in an interior too the dopants form a sheet. Its carriers can pass to the other side, 1 to 2 nm away, so that reference isn't a bulk crystal's at a set Fermi level. The shift is the doped cell's barrier for electrons less the clean cell's, from the electrostatic potential at the deep atoms of each side, so that it includes any band bending in the first 1 to 2 nm. The barrier for holes changes by as much the other way. A barrier lies between the Fermi level and a band edge of bulk Si, and is negative where the Fermi level is in that band. Te was also tried in place of Ni or as an interstitial, with DFT only where the potential put that near the lowest. Sites that replace different atoms are compared at the chemical potentials that the crystals Si and NiSi set.", "warnings": ["Some of these results are doubtful; see the notes after them."], "dopant_density_in_1e14_per_cm2": 1.95, "segregation_energy_eV": {"from the interior of Si": {"r2SCAN": -2.28, "HSE06": -2.49}, "from the interior of NiSi": {"r2SCAN": -2.29, "HSE06": -2.15}}, "electron_barrier_shift_eV": {"r2SCAN": -0.1, "HSE06": -0.07}, "lowest_site_at_the_interface": {"relaxed_in": "r2SCAN", "place": "the first atomic layer of NiSi", "sort": "in place of Si", "height_over_the_boundary_A": 0.6, "neighbours": "1 Ni at 2.40 Å and 2 Si at 2.49 to 2.63 Å", "replaces_atom": 86, "moved_off_that_site_A": 0.4}, "partition_energy_eV": {"inside NiSi less inside Si": {"r2SCAN": 0.01, "HSE06": -0.34}}, "barriers_eV": {"r2SCAN": {"clean": {"for electrons": 0.39, "for holes": 0.39}, "doped": {"for electrons": 0.29, "for holes": 0.49}}, "HSE06": {"clean": {"for electrons": 0.52, "for holes": 0.64}, "doped": {"for electrons": 0.45, "for holes": 0.71}}}, "at_a_lower_density_in_r2SCAN": {"dopant_density_in_1e14_per_cm2": 0.97, "segregation_energy_eV": {"from the interior of Si": -2.3, "from the interior of NiSi": -2.38}, "electron_barrier_shift_eV": -0.06, "neighbours_at_the_interface": "1 Ni at 2.40 Å and 2 Si at 2.48 to 2.63 Å"}, "sites": [{"relaxed_in": "r2SCAN", "place": "the interior of Si", "sort": "in place of Si", "height_over_the_boundary_A": -14.5, "neighbours": "4 Si at 2.63 to 2.75 Å", "replaces_atom": 36, "counts_as_the_interface": false, "energy_eV": {"r2SCAN": 2.28, "HSE06": 2.49}, "raises_the_upper_ends_levels_against_the_lowers_by_eV": {"r2SCAN": 0.43}}, {"relaxed_in": "r2SCAN", "place": "the third atomic layer of Si", "sort": "in place of Si", "height_over_the_boundary_A": -4.1, "neighbours": "3 Si at 2.59 to 2.62 Å", "replaces_atom": 79, "largest_move_of_another_atom_A": 0.9, "counts_as_the_interface": true, "energy_eV": {"r2SCAN": 1.42, "HSE06": 1.56}, "electron_barrier_shift_eV": {"r2SCAN": -0.39, "HSE06": -0.51}}, {"relaxed_in": "r2SCAN", "place": "the first atomic layer of Si", "sort": "in place of Si", "height_over_the_boundary_A": -0.9, "neighbours": "4 Si at 2.61 to 2.93 Å", "replaces_atom": 85, "largest_move_of_another_atom_A": 1.1, "counts_as_the_interface": true, "energy_eV": {"r2SCAN": 1.02}, "electron_barrier_shift_eV": {"r2SCAN": -0.36}}, {"relaxed_in": "r2SCAN", "place": "the first atomic layer of NiSi", "sort": "in place of Si", "height_over_the_boundary_A": 0.6, "neighbours": "1 Ni at 2.40 Å and 2 Si at 2.49 to 2.63 Å", "replaces_atom": 86, "moved_off_that_site_A": 0.4, "counts_as_the_interface": true, "energy_eV": {"r2SCAN": 0.0, "HSE06": 0.0}, "electron_barrier_shift_eV": {"r2SCAN": -0.1, "HSE06": -0.07}}, {"relaxed_in": "r2SCAN", "place": "the first atomic layer of NiSi", "sort": "in place of Si", "height_over_the_boundary_A": 0.6, "neighbours": "1 Ni at 2.39 Å and 2 Si at 2.47 to 2.63 Å", "replaces_atom": 86, "moved_off_that_site_A": 0.4, "counts_as_the_interface": true, "energy_eV": {"r2SCAN": 0.06, "HSE06": 0.06}, "electron_barrier_shift_eV": {"r2SCAN": -0.13, "HSE06": -0.1}}, {"relaxed_in": "r2SCAN", "place": "the first atomic layer of NiSi", "sort": "in place of Si", "height_over_the_boundary_A": 0.8, "neighbours": "2 Ni at 2.46 to 2.54 Å and 2 Si at 2.54 to 2.65 Å", "replaces_atom": 77, "largest_move_of_another_atom_A": 0.7, "counts_as_the_interface": true, "energy_eV": {"r2SCAN": 0.34}, "electron_barrier_shift_eV": {"r2SCAN": -0.16}}, {"relaxed_in": "r2SCAN", "place": "the first atomic layer of NiSi", "sort": "in place of Si", "height_over_the_boundary_A": 0.9, "neighbours": "3 Si at 2.57 to 2.83 Å and 2 Ni at 2.59 to 2.72 Å", "replaces_atom": 81, "moved_off_that_site_A": 0.8, "counts_as_the_interface": true, "energy_eV": {"r2SCAN": 0.43}, "electron_barrier_shift_eV": {"r2SCAN": -0.13}}, {"relaxed_in": "r2SCAN", "place": "the interior of NiSi", "sort": "in place of Si", "height_over_the_boundary_A": 7.9, "neighbours": "6 Ni at 2.40 to 2.51 Å", "replaces_atom": 112, "counts_as_the_interface": false, "energy_eV": {"r2SCAN": 2.29, "HSE06": 2.15}}, {"relaxed_in": "r2SCAN", "place": "the interior of NiSi", "sort": "in place of Si", "height_over_the_boundary_A": 8.4, "neighbours": "6 Ni at 2.41 to 2.53 Å and 2 Si at 2.83 Å", "replaces_atom": 117, "counts_as_the_interface": false, "energy_eV": {"r2SCAN": 2.31}}], "change_in_an_electrons_potential_energy": {"about": "In r²SCAN, with the dopant on that lowest site: the median over the other atoms in slices of 4 Å, against the deep atoms of Si.", "height_over_the_boundary_A": [-30, -27, -23, -18, -14, -10, -6, -2, 2, 6, 10, 14, 16], "eV": [0.0, 0.0, 0.0, 0.0, 0.0, 0.0, -0.01, -0.04, 0.1, 0.08, 0.1, 0.1, 0.1]}, "structures": {"about": "Cartesian positions in Å, both relaxed in r²SCAN. The doped one has the lowest site at the interface, and began from PET-MAD's relaxed structure. Atoms count from 1.", "cell": [[0.0, 6.6678, 0.0], [-7.6993, 0.0, 0.0], [0.0, 0.0, 60.8106]], "boundary_z": 38.18, "held_atoms": [1, 2, 8, 9, 15, 16, 22, 23, 29, 30, 31, 32, 126, 127, 128, 129, 130, 131, 132, 133, 145, 146, 147, 148, 149, 150, 151, 152], "clean": ["Si -5.764 3.333 7.995", "Si -3.839 4.444 8.755", "Si -3.841 4.445 11.110", "Si -1.916 5.556 11.897", "Si -1.918 5.556 14.254", "Si -7.692 6.667 15.041", "Si -7.694 6.668 17.399", "Si -7.689 6.666 7.995", "Si -5.764 1.110 8.755", "Si -5.766 1.111 11.110", "Si -3.841 2.222 11.897", "Si -3.843 2.222 14.254", "Si -1.918 3.333 15.040", "Si -1.919 3.334 17.398", "Si -1.914 3.333 7.995", "Si -7.689 4.444 8.755", "Si -7.691 4.445 11.110", "Si -5.766 5.556 11.897", "Si -5.767 5.556 14.254", "Si -3.843 6.667 15.041", "Si -3.844 6.668 17.399", "Si -3.839 6.666 7.995", "Si -1.914 1.110 8.755", "Si -1.916 1.111 11.110", "Si -7.691 2.222 11.897", "Si -7.692 2.222 14.254", "Si -5.768 3.333 15.040", "Si -5.769 3.334 17.398", "H -5.764 3.333 6.500", "H -7.689 6.666 6.500", "H -1.914 3.333 6.500", "H -3.839 6.666 6.500", "Si -5.769 1.111 18.185", "Si -5.771 1.112 20.543", "Si -3.846 2.223 21.330", "Si -3.848 2.224 23.688", "Si -1.924 3.335 24.477", "Si -1.927 3.335 26.836", "Si -7.701 4.447 27.620", "Si -7.705 4.447 29.979", "Si -5.787 5.563 30.772", "Si -7.694 4.445 18.184", "Si -7.695 4.445 20.542", "Si -5.770 5.556 21.327", "Si -5.771 5.556 23.684", "Si -3.848 6.668 24.470", "Si -3.850 6.668 26.827", "Si -1.921 1.106 27.607", "Si -1.919 1.102 29.961", "Si -7.706 2.220 30.753", "Si -1.919 1.111 18.186", "Si -1.921 1.112 20.544", "Si -7.696 2.223 21.331", "Si -7.697 2.224 23.690", "Si -5.772 3.335 24.477", "Si -5.774 3.337 26.837", "Si -3.850 4.451 27.625", "Si -3.853 4.455 29.987", "Si -1.925 5.557 30.784", "Si -3.844 4.445 18.184", "Si -3.845 4.445 20.541", "Si -1.921 5.556 21.329", "Si -1.922 5.557 23.686", "Si -7.695 6.667 24.469", "Si -7.695 6.666 26.825", "Si -5.773 1.112 27.617", "Si -5.773 1.114 29.975", "Si -3.835 2.222 30.738", "Si -5.798 5.563 33.134", "Si -3.870 0.010 33.894", "Si -3.900 0.019 36.244", "Si -2.466 1.166 39.442", "Si -7.708 2.221 33.108", "Si -5.756 3.308 33.832", "Si -5.720 3.309 36.163", "Si -3.847 4.466 37.010", "Si -4.459 4.518 39.267", "Si -1.931 5.559 33.153", "Si -0.018 0.022 33.955", "Si -0.022 0.046 36.338", "Si -5.736 1.171 39.537", "Si -3.822 2.220 33.085", "Si -1.918 3.331 33.937", "Si -1.917 3.329 36.315", "Si -7.625 4.435 36.931", "Si -6.796 4.504 39.088", "Ni -0.251 4.511 40.892", "Ni -4.119 6.390 40.586", "Ni -2.935 6.154 42.953", "Ni -6.649 4.504 42.990", "Si -1.287 4.507 42.937", "Si -6.411 6.209 41.332", "Si -1.841 6.068 40.905", "Si -4.433 4.504 42.044", "Ni -4.482 4.506 44.382", "Ni -0.663 6.203 44.421", "Si -2.921 6.168 45.222", "Si -6.087 6.167 44.586", "Si -0.969 4.506 45.960", "Ni -0.275 1.161 40.704", "Ni -4.120 2.625 40.572", "Ni -2.932 2.857 42.950", "Ni -6.735 1.175 43.041", "Si -1.319 1.171 42.796", "Si -6.422 2.802 41.316", "Si -1.830 2.938 40.898", "Si -4.513 1.179 42.290", "Ni -4.459 1.173 44.488", "Ni -0.663 2.810 44.419", "Si -2.919 2.846 45.221", "Si -6.087 2.845 44.589", "Si -0.984 1.173 45.986", "Si -5.783 1.142 37.133", "Si -2.011 1.109 37.122", "Ni -7.106 6.168 46.731", "Ni -3.223 4.506 46.779", "Si -5.490 4.506 46.557", "Ni -0.964 4.506 48.223", "Ni -4.854 6.166 48.154", "Ni -3.620 6.172 50.486", "Ni -7.413 4.506 50.539", "Si -1.994 4.506 50.356", "Si -7.100 6.171 48.990", "Si -2.577 6.169 48.375", "Si -5.177 4.506 49.728", "Ni -5.131 4.506 51.980", "Ni -1.325 6.173 51.924", "Ni -0.077 6.173 54.255", "Ni -3.883 4.506 54.311", "Si -6.162 4.506 54.104", "Si -3.571 6.173 52.748", "Si -6.744 6.173 52.130", "Si -1.636 4.506 53.486", "Ni -7.107 2.845 46.732", "Ni -3.230 1.173 46.799", "Si -5.508 1.172 46.588", "Ni -0.968 1.173 48.227", "Ni -4.854 2.846 48.154", "Ni -3.620 2.840 50.486", "Ni -7.413 1.172 50.532", "Si -1.996 1.172 50.365", "Si -7.100 2.842 48.990", "Si -2.577 2.843 48.376", "Si -5.171 1.172 49.724", "Ni -5.131 1.172 51.980", "Ni -1.325 2.839 51.924", "Ni -0.077 2.839 54.255", "Ni -3.883 1.172 54.311", "Si -6.162 1.172 54.104", "Si -3.571 2.839 52.748", "Si -6.744 2.839 52.130", "Si -1.636 1.172 53.486"], "doped": ["Si -5.764 3.333 7.801", "Si -3.839 4.444 8.560", "Si -3.850 4.443 10.916", "Si -1.926 5.554 11.705", "Si -1.935 5.553 14.063", "Si -7.711 6.664 14.851", "Si -7.719 6.663 17.210", "Si -7.689 6.666 7.801", "Si -5.764 1.110 8.560", "Si -5.775 1.109 10.916", "Si -3.851 2.220 11.704", "Si -3.860 2.219 14.062", "Si -1.936 3.329 14.850", "Si -1.945 3.328 17.208", "Si -1.914 3.333 7.801", "Si -7.689 4.444 8.560", "Si -7.699 4.443 10.916", "Si -5.776 5.554 11.705", "Si -5.784 5.553 14.063", "Si -3.861 6.664 14.851", "Si -3.870 6.663 17.210", "Si -3.839 6.666 7.801", "Si -1.914 1.110 8.560", "Si -1.925 1.109 10.916", "Si -7.701 2.220 11.704", "Si -7.709 2.219 14.062", "Si -5.786 3.329 14.850", "Si -5.795 3.329 17.209", "H -5.764 3.333 6.306", "H -7.689 6.666 6.306", "H -1.914 3.333 6.306", "H -3.839 6.666 6.306", "Si -5.796 1.106 17.998", "Si -5.805 1.105 20.357", "Si -3.881 2.216 21.145", "Si -3.891 2.216 23.505", "Si -1.967 3.326 24.295", "Si -1.977 3.325 26.657", "Si -7.754 4.442 27.441", "Si -7.767 4.445 29.802", "Si -5.846 5.552 30.605", "Si -7.721 4.439 17.996", "Si -7.729 4.439 20.354", "Si -5.805 5.548 21.140", "Si -5.813 5.547 23.498", "Si -3.892 6.658 24.287", "Si -3.900 6.657 26.644", "Si -1.971 1.093 27.424", "Si -1.975 1.087 29.778", "Si -7.764 2.218 30.561", "Si -1.946 1.106 17.998", "Si -1.955 1.105 20.358", "Si -7.731 2.217 21.145", "Si -7.740 2.217 23.504", "Si -5.817 3.327 24.295", "Si -5.827 3.327 26.657", "Si -3.904 4.440 27.447", "Si -3.915 4.440 29.810", "Si -1.993 5.545 30.615", "Si -3.871 4.439 17.995", "Si -3.879 4.438 20.354", "Si -1.956 5.548 21.142", "Si -1.965 5.547 23.501", "Si -7.739 6.658 24.281", "Si -7.746 6.657 26.636", "Si -5.826 1.099 27.432", "Si -5.835 1.099 29.790", "Si -3.895 2.200 30.547", "Si -5.866 5.556 32.972", "Si -3.947 -0.002 33.768", "Si -4.000 -0.006 36.143", "Si -2.486 1.137 39.399", "Si -7.769 2.229 32.912", "Si -5.803 3.291 33.652", "Si -5.773 3.237 35.988", "Si -3.935 4.431 36.897", "Si -4.321 4.451 39.243", "Si -2.014 5.550 32.990", "Si -0.098 0.039 33.747", "Si -0.122 0.038 36.117", "Si -5.794 1.139 39.498", "Si -3.890 2.187 32.890", "Si -2.001 3.305 33.745", "Si -2.052 3.250 36.127", "Si -7.744 4.380 36.500", "Te -6.879 4.846 38.788", "Ni -0.266 4.480 40.900", "Ni -4.137 6.360 40.554", "Ni -2.929 6.155 42.950", "Ni -6.647 4.497 42.982", "Si -1.297 4.502 42.911", "Si -6.432 6.264 41.425", "Si -1.821 6.100 40.916", "Si -4.440 4.498 42.035", "Ni -4.469 4.511 44.378", "Ni -0.652 6.191 44.414", "Si -2.911 6.165 45.220", "Si -6.074 6.162 44.590", "Si -0.960 4.507 45.967", "Ni -0.280 1.221 40.704", "Ni -4.124 2.604 40.545", "Ni -2.939 2.855 42.949", "Ni -6.722 1.194 43.082", "Si -1.311 1.179 42.810", "Si -6.388 2.775 41.362", "Si -1.857 2.916 40.893", "Si -4.500 1.164 42.286", "Ni -4.445 1.169 44.493", "Ni -0.655 2.825 44.415", "Si -2.913 2.849 45.218", "Si -6.069 2.856 44.601", "Si -0.972 1.174 45.976", "Si -5.900 1.101 37.048", "Si -2.095 1.057 37.028", "Ni -7.100 6.167 46.726", "Ni -3.212 4.506 46.784", "Si -5.478 4.508 46.555", "Ni -0.958 4.506 48.225", "Ni -4.847 6.168 48.152", "Ni -3.615 6.172 50.484", "Ni -7.409 4.507 50.535", "Si -1.990 4.506 50.358", "Si -7.095 6.173 48.988", "Si -2.570 6.172 48.375", "Si -5.173 4.508 49.728", "Ni -5.131 4.506 51.980", "Ni -1.325 6.173 51.924", "Ni -0.077 6.173 54.255", "Ni -3.883 4.506 54.311", "Si -6.162 4.506 54.104", "Si -3.571 6.173 52.748", "Si -6.744 6.173 52.130", "Si -1.636 4.506 53.486", "Ni -7.099 2.848 46.729", "Ni -3.220 1.174 46.792", "Si -5.500 1.173 46.589", "Ni -0.961 1.172 48.220", "Ni -4.847 2.847 48.154", "Ni -3.615 2.841 50.484", "Ni -7.410 1.172 50.532", "Si -1.991 1.172 50.363", "Si -7.095 2.840 48.989", "Si -2.570 2.840 48.375", "Si -5.166 1.173 49.725", "Ni -5.131 1.172 51.980", "Ni -1.325 2.839 51.924", "Ni -0.077 2.839 54.255", "Ni -3.883 1.172 54.311", "Si -6.162 1.172 54.104", "Si -3.571 2.839 52.748", "Si -6.744 2.839 52.130", "Si -1.636 1.172 53.486"]}, "notes_on_the_results": {"warnings": ["On some of the other sites r²SCAN's Fermi level reaches a band edge, which limits their shifts.", "A form of the main sites' sort that r²SCAN puts up to 0.1 eV lower was set aside, in which an atom beside Te bonds to one beside its copy in the next cell. Where such forms were tried in a wider cell of bulk-like Si, they didn't survive."]}, "run_times": ["r²SCAN relaxation in our DFT code, 37 runs (152 to 304 atoms): 173 to 647 s each on 16 vCPUs (AMD EPYC, Intel Xeon).", "search of the dopant's sites with the learned potential PET-MAD (152 atoms): 721 s on 16 vCPUs (AMD EPYC).", "r²SCAN single point in our DFT code, 28 runs (152 to 304 atoms): 117 to 778 s each on 16 vCPUs (AMD EPYC, Intel Xeon).", "HSE06 single point in our DFT code, 12 runs (152 atoms): 273 to 584 s each on 32 vCPUs (AMD EPYC).", "r²SCAN band edges of a bulk crystal in our DFT code, 2 runs (2 atoms): 5 s each on 16 vCPUs (AMD EPYC).", "HSE06 band edges of a bulk crystal in our DFT code (2 atoms): 7 s on 16 vCPUs (AMD EPYC)."]}